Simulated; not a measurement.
{"formula": "CsCaI2Cl", "space_group": "P4/mmm", "property": "effective masses", "method": {"name": "r²SCAN+rVV10 without spin–orbit coupling or phonons, as the bare bands' conductivity masses, averaged over each edge's carriers at 300 K", "program": "The DFT code and BoltzTraP2 26.3.1", "known_error": "In our tests against HSE06 with spin–orbit coupling, r²SCAN's mean masses were 8% off for the electrons of 12 semiconductors and 13% off for the holes of nine, which were mostly too light."}, "notes": ["A carrier's mass is the harmonic mean over directions.", "The distance to the next band is the least at one k-point, among the states within 0.1 eV of the edge.", "Spin–orbit coupling on its heavy atoms can change the masses markedly.", "The remaining notes are on the crystal's structure and ground state.", "The gap of a halide in r²SCAN+rVV10 is typically 25 to 35% too narrow, by our tests.", "With spin–orbit coupling a gap in r²SCAN+rVV10 is usually too narrow, so it needn't be nearer the real one than the gap without."], "values": {"electron_mass_mₑ": 0.58, "electron_masses_by_direction_mₑ": {"in the ab plane": 0.42, "along c": 2.3}, "electron_density_of_states_mass_mₑ": 0.72, "effective_density_of_conduction_states_at_300_K_per_cm3": 1.5e+19, "conduction_bottom_at": "Γ", "distance_to_the_next_conduction_band_eV": 0.36, "hole_mass_mₑ": 1.2, "hole_masses_by_direction_mₑ": {"in the ab plane": 0.81, "along c": 21}, "hole_density_of_states_mass_mₑ": 1.9, "effective_density_of_valence_states_at_300_K_per_cm3": 6.5e+19, "valence_top_at": "A", "distance_to_the_next_valence_band_eV": 0.22}, "structure": {"cell": {"a": 6.184, "c": 5.299}, "sites": [["Cs", "1a", 0, 0, 0], ["Ca", "1d", 0.5, 0.5, 0.5], ["I", "2e", 0, 0.5, 0.5], ["Cl", "1c", 0.5, 0.5, 0]], "relaxed_in": "r²SCAN+rVV10", "starting_structure": "a calculated one, made by putting other elements into a structure from the Materials Project or the Crystallography Open Database and relaxing it with the learned potential PET-OMat"}, "ground_state": {"method": "r²SCAN+rVV10", "program": "dft", "energy_above_hull_meV_per_atom": 28, "magnetic_order": "none"}, "notes_on_the_results": {"notes": ["The remaining notes are on the crystal's structure and ground state.", "The crystal's relaxation began in space group I4/mcm with 10 atoms in the primitive cell, and ended within 0.03 Å of the higher symmetry of space group P4/mmm."]}, "run_times": {"this_property": ["r²SCAN+rVV10 single point with band energies, 2 runs (5 atoms, 48 k-points): 13 s (bands at 35 k-points) and 16 s (bands at 36 k-points) on 4 vCPUs (Intel Xeon).", "r²SCAN+rVV10 single point with band energies, 4 runs (5 atoms, 48 k-points): from 9 s (bands at 217 k-points) to 12 s (bands at 161 k-points) on 16 vCPUs (Intel Xeon), summing to 43 s.", "BoltzTraP2, band interpolation and Boltzmann transport (5 atoms, 8 bands, 409 irreducible k-points): 14 s on 4 vCPUs (AMD EPYC).", "Together these used 14 vCPU-minutes."]}}